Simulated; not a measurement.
{"formula": "La2CoAuN", "space_group": "P4/mmm", "property": "altermagnetism and spin splitting", "method": {"name": "r²SCAN", "program": "dft", "known_error": "Its classing of a given order agreed with a second analysis for all 137 antiferromagnets in our tests, so it is as sure as the calculated order and structure."}, "notes": ["The values leave out spin–orbit coupling.", "The remaining notes are on the crystal's structure and ground state.", "r²SCAN can give a metal moments that are too large, or that the real one lacks, and can choose the wrong order.", "r²SCAN puts the magnetic metals Cr, Fe and Co too low in energy beside many of their compounds, so this crystal's energy above the hull may be too high."], "values": {"is_altermagnet": false, "largest_spin_moment_within_a_sphere_μB": 1.5}, "structure": {"cell": {"a": 5.272, "c": 3.682}, "sites": [["La", "2e", 0, 0.5, 0.5], ["Co", "1a", 0, 0, 0], ["Au", "1c", 0.5, 0.5, 0], ["N", "1b", 0, 0, 0.5]], "relaxed_in": "r²SCAN", "starting_structure": "a calculated one from the Alexandria database"}, "ground_state": {"method": "r²SCAN", "program": "dft", "energy_above_hull_meV_per_atom": 109, "magnetic_order": "antiferromagnetic"}, "notes_on_the_results": {"notes": ["In the calculated order, spins are parallel out to 3.68 Å, and opposed in half of the Co–Co pairs at 5.27 Å and in half at 6.43 Å. The real crystal's pattern can be another.", "It isn't an altermagnet, since a translation takes one spin's atoms to the other's, which makes the two spins' bands the same at every k-point. None of the orders that were searched is one."]}}